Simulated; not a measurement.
{"title": "Selective deposition: Ru(tmm)(CO)₃ [tricarbonyl(trimethylenemethane)ruthenium] on a layer of the inhibitor Si(nPr)(OMe)₃ [trimethoxy(propyl)silane] on bare Pt(111)", "layer": {"each_molecule_binds_by": "Si(nPr)(OMe)₃ → SiC₆H₁₅O₃* + ½ H₂", "molecules_in_the_full_cell": 3, "molecules_per_nm2": 1.8, "note": "The layer is taken as given here, whether or not it would form and last at a process's temperature."}, "notation": "A star marks what is bound to the surface, and an inhibitor's group is written as its formula in square brackets.", "series": [{"series": "Selective deposition: Ru(tmm)(CO)₃ [tricarbonyl(trimethylenemethane)ruthenium] on a layer of Si(nPr)(OMe)₃ [trimethoxy(propyl)silane] on each surface", "what_changes": "the surface"}, {"series": "Selective deposition: each precursor on a layer of Si(nPr)(OMe)₃ [trimethoxy(propyl)silane] on bare Pt(111)", "what_changes": "the precursor"}, {"series": "Selective deposition: Ru(tmm)(CO)₃ [tricarbonyl(trimethylenemethane)ruthenium] on a layer of each inhibitor on bare Pt(111)", "what_changes": "the inhibitor"}], "method": {"slab": "The slab was cut from the bulk crystal, with 4 atomic layers. The lowest 2 are held at the bulk's places. Its pattern was then repeated in a wider cell. Learned potentials proposed the layer's packing. For this record DFT relaxed all but the 50 held atoms of the slab's 175 (Pt₁₀₀Si₃C₁₈H₄₅O₉), in a periodic cell of 13.88 by 13.88 Å at 120° (1.67 nm²) that is 30 Å high. Those atoms and that height are the full layer's.", "dft": "Plane-wave PAW DFT, with a cutoff of 570 eV (around which the plane waves fade out), a 2×2 mesh of k-points shifted from Γ by 0.5 and 0.5 of a step, Gaussian smearing of 0.2 eV and a dipole correction. Each gas is one molecule in a box, at the same cutoff. Structures were converged on r²SCAN+rVV10's own forces, to 0.05 eV/Å, or at worst 0.1, unless a doubt says otherwise, by our optimiser, in which a learned potential only chooses the next point. Each energy is then a single point with a search for lower electronic states, magnetic ones included. The values in optB88-vdW and rev-vdW-DF2 are such single points on r²SCAN+rVV10's structures, and not those methods' own minima or saddles.", "search": "The structures were proposed by the potential PET-MAD (PET-MAD-S 1.6, learned from r²SCAN without spin), with D3(BJ) added. For binding, the whole precursor was dropped on the layer from up to 32 starts, and the lowest were briefly annealed with the layer. A reaction's own start counts as bound too, unless the potential's way in to it has a hump that would hinder it. A lower start behind such a hump is noted, or listed as a reaction if it binds by over 1.8 eV. Each search's energies count from the lowest, in DFT, of a few forms of the layer alone, among them any lower one that it had itself made. These reactions were searched, unless a note says otherwise: the sort that is fastest on the clean face and up to two others, at the roomiest places that the layer leaves, and the likeliest of a few sorts of attack on the inhibitor. For each, the precursor was lowered into the layer from up to 32 starts, held with its bonds half made, and annealed. The lowest structures were climbed to saddles, or scanned along those bonds. Where the top was low, the precursor was also drawn back out by stages, to look for a higher point on its way in. DFT then converged the best path's top and its products, but didn't follow the path between them. A saddle has a negative curvature in DFT along the reacting bonds, and may have soft unstable motions besides. Where none was reached, the top is a structure that springs held, without the springs' energy, which can lie above or below the true saddle. Where the way in has a top too, the values are for the one whose free energy at 500 K is estimated to be higher, and each rate takes whichever is higher by its own method and temperature. A second learned potential also annealed some of the best structures, and its structure is used where DFT found that clearly lower. A lower pose or path, or another reaction altogether, may exist.", "states": "All of these are r²SCAN+rVV10's, unless a key names another method. An atom's number is its place in the cell, and a bonded neighbour is any atom within about 1.3 times the sum of the covalent radii, which at a saddle can be a mere contact. Energies count from the surface before the step, with any arriving gas far away. The dipole is the whole cell's, and is positive where its positive end is on top. The room above a site is the mean distance to the inhibitors' nearest heavy atom from points 1.5, 3 and 4.5 Å above it, each counted up to 6 Å. Positions are those of the precursor and the atoms that hold it, with the vacuum along +z.", "rates": "Rates are by transition-state theory, from each named method's energies on r²SCAN+rVV10's structures, with a value for each temperature. The spread is the range of the methods' logarithms. rev-vdW-DF2 and optB88-vdW are close kin, so their agreement shows little. Gases are ideal, with their translation, rigid rotation, symmetry number and spin. Estimated vibrations come from a rule of ours, which turns a gas's rigid motions into soft vibrations and is fitted to calculated ones, so their prefactors are only typical ones. On 919 calculated states, most of them outside that fit, it misses the free energy's thermal part by 12% on average (about 13-fold in a rate at 280 °C), and by far more with bulky ligands, so it's shifted to match a like calculated state where there is one. For a bulky precursor that is bonded or reacting on an insulator's layer, that shift instead comes from fits of ours to how tightly its structure is held, made on about 4,000 calculated states. With each face left out in turn, they miss those states' thermal part by 5% on average (about threefold in a rate at 250 °C). They're less sure in the most crowded states, and at a top that is no saddle. On a conductor's layer the same fits are used, and are less sure, since they were made on insulators. They're corrected there by half of their mean miss on the clean face, for that precursor or else for others. Every site is taken to cover 0.2 nm², to match the calculated one, to ignore its neighbours and to trap each molecule that strikes it while it's empty. Desorption follows from that by detailed balance. “At once” marks a constant over kT/h, about 10¹³ s⁻¹, where this theory fails and no spread is given. A reaction's rate is how fast an unreacted site is converted for good, if that were its only reaction. A product can fall back until its by-product leaves, or until a further step uses it up, which is assumed to take a second. Only the time that a site spends unreacted is counted, so a rate can exceed that step's. An H atom that splits off an arriving molecule on a metal is assumed not to return. The rate includes the wait for a molecule, so it can't exceed the collisions, and methods that all reach that limit may still differ on the barrier. Tunnelling, other conformers and a weakly bound molecule's free gliding are left out, so the spread isn't the whole error. These are single steps on an ideal face, and not rates of growth. An unbonded top on the way in has a loose molecule's estimate, plus 0.14 eV at 500 K, which is the mean excess of six such tops' own vibrations on oxides."}, "known_errors": ["A second check judged r²SCAN+rVV10's mean errors by pass marks that we fixed beforehand. Its measurements are mostly of small molecules, and its desorptions mostly of weakly bound ones, near 200 K. The 55 free-energy barriers to desorption from metals were 22% off, mostly too high, which passes, but is no better than guessing one value for all (rev-vdW-DF2 was 30% off, mostly too low, and misses). Without Au and Ag r²SCAN+rVV10's error is 32%, which would miss. The 31 on bare oxides and graphite were 18% off, which passes (rev-vdW-DF2 was 29% off, and misses). The 20 prefactors of desorption were 1.5 decades off, mostly too high, which only just passes, but is no better than guessing one value for all. The 16 free-energy barriers to a first reaction on metals were 26% off, mostly too low, which misses (rev-vdW-DF2 was 26% off, mostly too low, and misses). The 14 free-energy barriers to a layer's decomposition on metals were 51% off, mostly too high, which misses, and is no better than guessing one value for all (rev-vdW-DF2 was 50% off, and misses). The worst was four times too high, in a perfect layer that left its fragments no free site, and 3 more layers gave no value. The 10 chances that a precursor reacts at a collision were 4.2 decades off, too high in 8, which misses, and is no better than guessing one value for all (rev-vdW-DF2 was 4.0 decades off, too high in 8, and misses). About half of those references are our estimates from the dose that saturates a face, whereas the calculation is for its best site. The 12 chances that H₂ or CH₄ reacts at a collision with a metal were 1.6 decades off, too high in 12, which passes (rev-vdW-DF2 was 1.0 decades off, too high in 10, and passes). The 43 full layers' densities were 27% off, which misses. On metals the outcome was right for 42 of 43 molecules that react on heating, and 18 of 27 that leave whole, which misses. Another 5 of its slowest cases hadn't ended. No rate was checked for a precursor of Mo, Ru or Hf, on a native oxide, or for any precursor on a layer.", "The layer is one packing in a small periodic cell, on an ideal slab, and a missing molecule repeats in every cell. A real layer has a range of gaps, and boundaries and dirt, and can spread aside to make room. A co-reactant can also change it, as by hydrolysing a silane's remaining ligands. So these numbers don't say whether a real film grows. No barrier in a layer has been checked against a measurement.", "Forty cases on layers were searched again, from another seed and with twice the effort. In r²SCAN+rVV10, 76 bound states moved by 0.06 eV on average (5% of the binding), and three were lower by 0.2 to 0.9 eV. 126 reactions' tops moved by 0.15 eV (13% of their mean distance from the gas's level): 12 were lower by 0.2 to 1.3 eV, and 14 higher by 0.2 to 1.0. Both searches share their potentials and their rules for sites, and can miss the same path.", "Outside the rates, energies are electronic ones, extrapolated to no smearing, with no zero-point, thermal or entropy terms and no spin–orbit coupling. They hold for this slab and coverage, and the slab's size wasn't varied for this case.", "These are calculated steps on ideal slabs, and no forecast of whether or where a film grows, even where the methods agree. A rule that we built on such steps called 22 of 50 published cases of selective deposition rightly (44%), where always saying “no selectivity” gets 25."], "on_the_layer_with_one_molecule_missing": {"the_layer_alone": {"room_above_the_roomiest_site_Å": 4.1, "work_function_eV": 4.0, "dipole_e_Å": 1.68}, "binding": {"value": {"quantity": "adsorption energy of the whole precursor, which is negative where it binds", "eV": {"r²SCAN+rVV10": -3.73, "optB88-vdW": -3.29, "rev-vdW-DF2": -3.14}, "agreement": "The slab's 3 methods with dispersion agree on the sign, and span 0.59 eV, or 16% of r²SCAN+rVV10's value."}, "held_by": "bonding of its C to the face's Pt and bonding of its Ru to the face's Pt", "shortest_distances_Å": {"its Ru to the face's Pt": 2.56, "its C to the face's Pt": 2.01}, "height_of_its_Ru_above_the_undisturbed_layer's_highest_heavy_atom_Å": -3.4, "bader_charge_of_the_bound_molecule_e": -0.08}, "reactions": [{"sort": "scission of its Ru–CO bond", "equation": "Ru(tmm)(CO)₃ → Ru(tmm)(CO)₂* + CO*", "outcome": "DFT converged a saddle, which in the learned potential leads from the whole precursor to the products. On the way in between the inhibitors, the potential found no hump that lay above both its own top of the reaction and a level 1.1 eV under the gas.", "values": [{"quantity": "energy of the saddle, from the layer and the gas apart", "eV": {"r²SCAN+rVV10": -3.43, "optB88-vdW": -2.97, "rev-vdW-DF2": -2.81}, "agreement": "The slab's 3 methods with dispersion agree on the sign, and span 0.62 eV, or 18% of r²SCAN+rVV10's value."}, {"quantity": "barrier, from the bound precursor to the saddle", "eV": {"r²SCAN+rVV10": 0.3, "optB88-vdW": 0.32, "rev-vdW-DF2": 0.33}, "agreement": "The slab's 3 methods with dispersion span 0.03 eV, or 10% of r²SCAN+rVV10's value."}, {"quantity": "that top less the same reaction's on the clean face, each from its own reactants apart, in its own cell and at its own best site, which needn't be the same one", "eV": {"r²SCAN+rVV10": 0.27, "optB88-vdW": 0.06, "rev-vdW-DF2": 0.18}, "agreement": "The slab's 3 methods with dispersion agree on the sign, and span 0.21 eV, or 78% of r²SCAN+rVV10's value."}, {"quantity": "reaction energy with all the products on the surface, from the layer and the gas apart", "eV": {"r²SCAN+rVV10": -3.68, "optB88-vdW": -3.19, "rev-vdW-DF2": -3.06}, "agreement": "The slab's 3 methods with dispersion agree on the sign, and span 0.62 eV, or 17% of r²SCAN+rVV10's value."}], "states": [{"state": "the reaction's top", "energy_eV": -3.43, "lengths_Å": {"Ru151–C164": 2.71, "Ru151–Pt92": 2.6, "C164–Pt93": 1.86}, "height_of_its_Ru_above_the_undisturbed_layer's_highest_heavy_atom_Å": -3.3, "bonded_neighbours_Å": {"Pt93": "C164 1.86, 9 Pt at 2.82 to 2.98", "Ru151": "C162 1.84, C166 1.91, C152 2.24, Pt96 2.58, Pt92 2.60, Pt95 2.82", "C164": "O165 1.16, Pt93 1.86"}, "bader_charges_e": {"Pt92": -0.17, "Pt93": 0.1, "Ru151": 0.69, "C164": 1.02}, "work_function_eV": 4.39, "dipole_e_Å": 1.32}, {"state": "the products on the surface", "energy_eV": -3.68, "lengths_Å": {"Ru151–C164": 4.06, "Ru151–Pt92": 2.6, "C164–Pt93": 1.98}, "height_of_its_Ru_above_the_undisturbed_layer's_highest_heavy_atom_Å": -3.3, "bonded_neighbours_Å": {"Pt92": "Ru151 2.60, 9 Pt at 2.70 to 2.89", "Pt93": "C164 1.98, 9 Pt at 2.75 to 2.97", "C164": "O165 1.18, Pt93 1.98, Pt89 2.00"}, "bader_charges_e": {"Pt92": -0.18, "Pt93": 0.03, "Ru151": 0.71, "C164": 0.94}, "work_function_eV": 4.48, "dipole_e_Å": 1.24}]}], "not_searched": ["No further reaction was searched, since in the learned potential the precursor reacts freely with the face itself."], "note_on_the_rates": "The bound precursor hardly leaves at these temperatures, so its metal is taken up however slowly it then reacts.", "rates": {"celsius": [150, 250, 350], "gas_pressure_Pa": 10, "log10_collisions_with_a_site_per_second": [4.2, 4.2, 4.1], "the_whole_molecule": {"vibrations": "estimated", "entropy_of_adsorption_J_per_mol_K_at_250_C_and_1_bar": -212, "desorption": {"log10_prefactor_per_second_at_250_C": 19.0, "arrhenius_activation_energy_eV_at_250_C": {"r²SCAN+rVV10": 3.64, "rev-vdW-DF2": 3.06, "optB88-vdW": 3.21}, "log10_rate_constant_per_second": {"r²SCAN+rVV10": [-24.4, -16.1, -10.4], "rev-vdW-DF2": [-17.4, -10.4, -5.7], "optB88-vdW": [-19.2, -11.9, -6.9], "spread": [7.0, 5.7, 4.7]}}, "log10_share_of_sites_taken_if_it_did_not_react": {"r²SCAN+rVV10": [0.0, 0.0, 0.0], "rev-vdW-DF2": [0.0, 0.0, 0.0], "optB88-vdW": [0.0, 0.0, 0.0], "spread": [0.0, 0.0, 0.0]}}, "reactions": [{"equation": "Ru(tmm)(CO)₃ → Ru(tmm)(CO)₂* + CO*", "vibrations": "estimated", "over_its_transition_state_from_the_bound_molecule": {"log10_prefactor_per_second_at_250_C": 13.2, "arrhenius_activation_energy_eV_at_250_C": {"r²SCAN+rVV10": 0.28, "rev-vdW-DF2": 0.31, "optB88-vdW": 0.3}, "log10_rate_constant_per_second": {"r²SCAN+rVV10": [9.9, 10.5, 11.0], "rev-vdW-DF2": [9.6, 10.2, 10.7], "optB88-vdW": [9.6, 10.3, 10.8], "spread": [0.3, 0.3, 0.3]}}, "log10_reverse_rate_constant_per_second": {"r²SCAN+rVV10": [10.1, 10.6, 11.0], "rev-vdW-DF2": [10.2, 10.7, 11.0], "optB88-vdW": [10.4, 10.9, 11.2], "spread": [0.3, 0.3, 0.2]}, "log10_rate_of_first_reaching_its_product_per_site_per_second": {"r²SCAN+rVV10": [4.2, 4.2, 4.1], "rev-vdW-DF2": [4.2, 4.2, 4.1], "optB88-vdW": [4.2, 4.2, 4.1], "spread": [0.0, 0.0, 0.0]}, "log10_rate_per_site_per_second": {"r²SCAN+rVV10": [-0.1, 0.0, 0.0], "rev-vdW-DF2": [-0.6, -0.4, -0.3], "optB88-vdW": [-0.8, -0.6, -0.5], "spread": [0.7, 0.6, 0.5]}}]}}, "run_times": ["annealing of the layer with the learned potential PET-MAD and D3(BJ), 2 runs (150 to 175 atoms): 250 to 508 s each on 16 vCPUs (AMD EPYC, Intel Xeon).", "search for the precursor's poses on the layer with the learned potential PET-MAD and D3(BJ), 2 runs (167 to 192 atoms): 1,300 to 1,360 s each on 16 vCPUs (AMD EPYC).", "search for the precursor's reaction in the layer with the learned potential PET-MAD and D3(BJ), 4 runs (167 to 192 atoms): 2,851 to 4,667 s each on 16 vCPUs (AMD EPYC, Intel Xeon).", "r²SCAN+rVV10 relaxation of a molecule in the DFT code, with the learned potential PET-MAD choosing the steps, 2 runs (2 to 17 atoms): 12 to 77 s each on 8 vCPUs (AMD EPYC).", "r²SCAN+rVV10 single point of a molecule in the DFT code, with a search for lower electronic states, 2 runs (2 to 17 atoms): 19 to 88 s each on 8 vCPUs (AMD EPYC).", "r²SCAN+rVV10 relaxation, with the learned potential PET-MAD choosing the steps, 13 runs (150 to 192 atoms): 287 to 3,210 s each on 16 vCPUs (AMD EPYC, Intel Xeon).", "anneals by molecular dynamics, and relaxations with a learned potential, and not DFT, 8 runs (167 to 192 atoms): 74 to 271 s each on one shared H100.", "a run of the DFT code that needed more memory, 27 runs (190 to 192 atoms): 349 to 3,295 s each on 16 vCPUs (AMD EPYC, Intel Xeon).", "r²SCAN+rVV10 single point, with a search for lower electronic states, 9 runs (190 to 192 atoms): 1,366 to 3,876 s each on 32 vCPUs (AMD EPYC, Intel Xeon).", "r²SCAN+rVV10 single point, with a search for lower electronic states, 5 runs (150 to 175 atoms): 2,367 to 6,952 s each on 16 vCPUs (AMD EPYC, Intel Xeon).", "r²SCAN+rVV10 search for a saddle in the DFT code, with the learned potential PET-MAD choosing the steps, 6 runs (167 to 192 atoms): 939 to 3,832 s each on 16 vCPUs (AMD EPYC, Intel Xeon).", "r²SCAN+rVV10 held relaxation, with the learned potential PET-MAD choosing the steps (192 atoms): 847 s on 16 vCPUs (AMD EPYC).", "rev-vdW-DF2 single point, with a search for lower electronic states, 5 runs (150 to 175 atoms): 827 to 1,488 s each on 16 vCPUs (AMD EPYC).", "optB88-vdW single point, with a search for lower electronic states, 5 runs (150 to 175 atoms): 997 to 1,458 s each on 16 vCPUs (AMD EPYC, Intel Xeon).", "rev-vdW-DF2 single point of a molecule in the DFT code, with a search for lower electronic states, 2 runs (2 to 17 atoms): 11 to 53 s each on 8 vCPUs (AMD EPYC, Intel Xeon).", "optB88-vdW single point of a molecule in the DFT code, with a search for lower electronic states, 2 runs (2 to 17 atoms): 10 to 62 s each on 8 vCPUs (AMD EPYC, Intel Xeon).", "rev-vdW-DF2 single point, with a search for lower electronic states, 9 runs (190 to 192 atoms): 664 to 2,105 s each on 32 vCPUs (AMD EPYC, Intel Xeon).", "optB88-vdW single point, with a search for lower electronic states, 9 runs (190 to 192 atoms): 564 to 1,556 s each on 32 vCPUs (AMD EPYC, Intel Xeon)."]}